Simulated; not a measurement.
{"material": "Ni(001) on GeO₂(110) (rutile structure)", "family": "metal films on oxides and halides", "design": {"metal": "Ni(001)", "substrate": "r-GeO2(110)"}, "interface": "Ni(001) on GeO₂(110) (rutile structure)", "metal_structure": "fcc", "model": "A clean film on a clean face, at 0 K. It is strained to a common cell with at least six of its atoms to a layer, and never to a smaller one or a multiple of that, even where the two lattices match, so it usually meets the face at many different sites. The work of adhesion is the work to part them, or twice the metal's surface energy if that is less. The contact angle follows from it by the Young–Dupré equation.", "method": "r²SCAN+rVV10 with PAW at 450 eV, in the DFT code. The learned potential PET-MAD searched for the face's reconstruction and the film's placing, and DFT relaxed the lowest that it found, with the ceramic's lower half held and the film's outer layers rigid. There is no dipole correction. The ceramic's surface energy is the mean for slabs of six and of seven layers, which give 1.44 and 1.45 J/m², by r²SCAN+rVV10, with its own PAW datasets and a smooth cutoff centred on 540 eV. Those two had every atom free, 0.05 eV of smearing and a dipole correction. Each material's crystal, the ceramic's surface energy, the metal's and an insulator's band edges were calculated once beforehand, and aren't among this design's timed runs. The crystals and edges are from the DFT code, and a surface energy whose method isn't given above is from the DFT code.", "check_against_measurements": {"summary": "The work of adhesion was compared with published wetting, mostly read at second hand (Harding 1970, Ogino 1973, Li 1992, Gladkikh 2015, and others). Nearly all is of liquid drops, whose works were divided by 0.78, the median ratio of the liquids' measured tensions to the calculated surface energies. On 46 pairs, changes were 0.73 J/m² off, against 0.84 for predicting none, but changes of substrate alone were no better than predicting none, and Fe, Co and Ni on silica came out about 1 J/m² too low. So the least change is supported only for a change of metal. A single contact angle, fitted to all pairs, does better, at 0.60. Pairs that reacted in the laboratory were left out, though some are allowed here, such as Ti on MgO. The angle was not scored, and the height and the barrier are unchecked. Three pairs that were found later, on Y₂O₃ and BaTiO₃, were missed by 0.4 to 0.6 J/m², and leave those figures nearly as they are. Only 16 of the listed crystals were compared, so the rest are unchecked, as are films of Sb, Bi and compounds.", "properties": {"work of adhesion": {"bar": "missed, with an error in a change of 0.73 J/m² where at most 0.45 was allowed, and 73% of signs right where 80% were needed", "least_change_taken_as_resolved": "0.8 J/m²"}}, "failed": {"a work of adhesion's change between two substrates": "an error in a change of 0.68 J/m², against a bar of 0.45 and 0.60 for predicting no change"}}, "warnings": ["The pair was screened for reactions by a potential with no spin, which can miss this metal's."], "caution": "Some of these results are doubtful; see the notes after them.", "work_of_adhesion_J_per_m2": 1.89, "work_to_part_J_per_m2": 1.89, "work_to_part_before_sides_relax_J_per_m2": 3.65, "work_to_part_by_PET_MAD_J_per_m2": 1.31, "given_back_as_sides_relax_J_per_m2": {"film": 0.08, "ceramic": 1.67}, "contact_angle_degrees": 111, "metal_surface_energy_J_per_m2": 2.91, "ceramic_surface_energy_mean_of_both_faces_J_per_m2": 1.44, "first_layer_above_highest_ceramic_atom_angstrom": 1.66, "first_layer_to_nearest_ceramic_atom": {"Ni–O": {"least_angstrom": 1.85, "mean_angstrom": 2.43, "film_atoms": 6, "film_atoms_near_the_least": 3, "near_means_within_angstrom": 0.35}, "Ni–Ge": {"least_angstrom": 2.52, "mean_angstrom": 3.03, "film_atoms": 6, "film_atoms_near_the_least": 2, "near_means_within_angstrom": 0.35}}, "in_the_top_angstrom_of_a_cell_of_the_bare_face": "1 O", "area_angstrom2": 35.7, "film_principal_strains": [0.0639, -0.0697], "angle_as_laid_between_film_shortest_in_plane_bond_and_face_shortest_repeat_degrees": 23.4, "k_mesh": [5, 4, 1], "electron_barrier_with_HSE06_edges_eV": 1.25, "ceramic_HSE06_gap_on_its_mesh_eV": 3.82, "barrier_range_over_the_middle_atoms_eV": 2.51, "barrier_definition": "The bulk's HSE06 conduction edge, lined up on the electrostatic potential at the slab's middle atoms, less the slab's r²SCAN+rVV10 Fermi level. The range is the span of those atoms' line-ups. That span is between single sites of a thin, relaxed slab, and isn't the mean's error. In 173 test designs the innermost atoms alone moved the mean by at most about 0.25 eV.", "bulk_HSE06_and_r2SCAN_edges_seconds_on_16_CPUs": 10, "structure_relaxed_by_PET_MAD": {"cell_angstrom": [[0.0, -5.737, 0.0], [6.219, -2.869, 0.0], [0.0, 0.0, 26.644]], "elements": ["O", "O", "Ge", "Ge", "O", "O", "O", "O", "Ge", "Ge", "O", "O", "O", "O", "Ge", "Ge", "O", "O", "O", "O", "Ge", "Ge", "O", "O", "O", "O", "Ge", "Ge", "O", "O", "O", "O", "Ge", "Ge", "O", "O", "Ni", "Ni", "Ni", "Ni", "Ni", "Ni", "Ni", "Ni", "Ni", "Ni", "Ni", "Ni", "Ni", "Ni", "Ni", "Ni", "Ni", "Ni", "Ni", "Ni", "Ni", "Ni", "Ni", "Ni"], "positions_angstrom": [[3.11, -5.738, 5.5], [3.11, -2.87, 5.5], [3.11, -4.304, 6.576], [3.11, -1.435, 6.576], [1.153, -4.303, 6.584], [1.153, -1.435, 6.584], [5.067, -4.303, 6.583], [5.067, -7.172, 6.583], [0.0, -2.869, 6.834], [0.0, -0.0, 6.834], [3.11, -5.738, 7.942], [3.11, -2.869, 7.942], [0.0, -2.869, 8.642], [0.0, -0.0, 8.642], [0.0, -1.434, 9.844], [0.0, -4.303, 9.844], [4.318, -4.303, 9.844], [4.318, -7.172, 9.844], [1.901, -4.303, 9.844], [1.901, -1.434, 9.844], [3.11, -5.737, 9.844], [3.11, -2.869, 9.844], [-0.001, -2.869, 11.004], [-0.011, 0.002, 11.052], [3.114, -5.742, 11.837], [3.148, -2.863, 11.8], [3.103, -4.297, 13.018], [3.119, -1.441, 13.028], [1.188, -4.335, 13.132], [1.192, -1.387, 13.157], [5.035, -4.284, 13.176], [5.04, -7.203, 13.251], [0.036, -2.849, 13.795], [-0.008, 0.001, 12.832], [3.116, -5.736, 14.329], [3.039, -2.873, 14.213], [8.085, -8.852, 15.858], [7.059, -12.326, 15.939], [6.143, -10.089, 15.954], [11.38, -10.687, 15.983], [10.377, -14.091, 15.925], [9.228, -11.517, 16.038], [7.662, -10.75, 17.68], [6.643, -8.416, 17.682], [5.591, -6.02, 17.71], [10.793, -12.281, 17.674], [9.739, -9.851, 17.674], [8.693, -7.42, 17.671], [8.187, -9.125, 19.411], [7.151, -12.472, 19.411], [6.114, -10.082, 19.411], [11.297, -10.56, 19.411], [10.26, -13.906, 19.411], [9.224, -11.516, 19.411], [7.669, -10.799, 21.144], [6.632, -8.408, 21.144], [5.596, -6.018, 21.144], [10.779, -12.233, 21.144], [9.742, -9.842, 21.144], [8.706, -7.452, 21.144]]}, "structure_relaxed_by_DFT": {"cell_angstrom": [[0.0, -5.737, 0.0], [6.219, -2.869, 0.0], [0.0, 0.0, 26.644]], "elements": ["O", "O", "Ge", "Ge", "O", "O", "O", "O", "Ge", "Ge", "O", "O", "O", "O", "Ge", "Ge", "O", "O", "O", "O", "Ge", "Ge", "O", "O", "O", "O", "Ge", "Ge", "O", "O", "O", "O", "Ge", "Ge", "O", "O", "Ni", "Ni", "Ni", "Ni", "Ni", "Ni", "Ni", "Ni", "Ni", "Ni", "Ni", "Ni", "Ni", "Ni", "Ni", "Ni", "Ni", "Ni", "Ni", "Ni", "Ni", "Ni", "Ni", "Ni"], "positions_angstrom": [[3.11, -5.738, 5.5], [3.11, -2.87, 5.5], [3.11, -4.304, 6.576], [3.11, -1.435, 6.576], [1.153, -4.303, 6.584], [1.153, -1.435, 6.584], [5.067, -4.303, 6.583], [5.067, -7.172, 6.583], [0.0, -2.869, 6.834], [0.0, -0.0, 6.834], [3.11, -5.738, 7.942], [3.11, -2.869, 7.942], [0.0, -2.869, 8.642], [0.0, -0.0, 8.642], [0.0, -1.434, 9.844], [0.0, -4.303, 9.844], [4.318, -4.303, 9.844], [4.318, -7.172, 9.844], [1.901, -4.303, 9.844], [1.901, -1.434, 9.844], [3.11, -5.737, 9.844], [3.11, -2.869, 9.844], [-0.002, -2.87, 11.01], [-0.014, 0.003, 11.042], [3.135, -5.742, 11.811], [3.164, -2.865, 11.778], [3.12, -4.301, 12.995], [3.134, -1.438, 13.001], [1.203, -4.335, 13.087], [1.211, -1.385, 13.107], [5.048, -4.285, 13.159], [5.052, -7.211, 13.248], [0.075, -2.851, 13.732], [0.003, 0.001, 12.819], [3.116, -5.738, 14.288], [3.048, -2.87, 14.175], [8.087, -8.952, 15.82], [7.043, -12.358, 15.962], [6.133, -10.119, 15.982], [11.335, -10.669, 15.979], [10.307, -13.965, 15.947], [9.194, -11.53, 16.019], [7.663, -10.766, 17.69], [6.634, -8.426, 17.652], [5.579, -6.024, 17.715], [10.772, -12.273, 17.674], [9.732, -9.848, 17.661], [8.672, -7.437, 17.665], [8.177, -9.129, 19.425], [7.141, -12.476, 19.425], [6.104, -10.085, 19.425], [11.287, -10.563, 19.425], [10.25, -13.91, 19.425], [9.214, -11.519, 19.425], [7.659, -10.802, 21.158], [6.622, -8.412, 21.158], [5.586, -6.021, 21.158], [10.768, -12.237, 21.158], [9.732, -9.846, 21.158], [8.695, -7.456, 21.158]]}, "notes_on_the_results": {"warnings": ["The film lies on a thinner slab than the surface energy is for, and wasn't tried on a thicker one."]}, "run_times": ["search of a film's placings with PET-MAD (60 atoms): 36 s on 16 vCPUs (Intel Xeon).", "r²SCAN+rVV10 relaxation of a slab, 5 runs (24 to 60 atoms): 20 to 411 s each on 16 vCPUs (AMD EPYC).", "r²SCAN+rVV10 levels of a slab (60 atoms): 131 s on 16 vCPUs (AMD EPYC)."]}